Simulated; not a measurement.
{"formula": "La2IrPdCu", "space_group": "P4/nmm", "property": "electric field gradients and quadrupole couplings", "method": {"name": "r²SCAN", "program": "our DFT code", "known_error": "These runs use's own PAW data, which differ from the ground state's."}, "notes": ["The gradients are for atoms at rest. Vzz is the tensor's principal value of largest size. A coupling is the size of eQVzz/h, for the isotope's tabulated quadrupole moment Q (Stone, IAEA, INDC(NDS)-0833, 2021). A site's number counts its element's sites in the structure's order.", "Spin–orbit coupling is left out, which can move the gradients at and beside Ir. In our tests it moved some heavy elements' by next to nothing, and Bi's in Bi₂Se₃ by over half."], "caution": "Some of these results are doubtful; see the notes after them.", "values": {"sites": {"La1": {"Vzz_1e21_V_per_m2": 0.32, "asymmetry": 0.0, "isotope": "139La", "quadrupole_coupling_size_MHz": 1.59, "highest_NQR_line_MHz": 0.342}, "La2": {"Vzz_1e21_V_per_m2": 1.73, "asymmetry": 0.0, "isotope": "139La", "quadrupole_coupling_size_MHz": 8.6, "highest_NQR_line_MHz": 1.84}, "Ir": {"Vzz_1e21_V_per_m2": 9.59, "asymmetry": 0.0, "Vzz_axis": "along c (towards a neighbouring La)", "isotope": "191Ir", "quadrupole_coupling_size_MHz": 189, "highest_NQR_line_MHz": 94.6}, "Pd": {"Vzz_1e21_V_per_m2": -9.02, "asymmetry": 0.0, "isotope": "105Pd", "quadrupole_coupling_size_MHz": 144, "highest_NQR_line_MHz": 43.2}, "Cu": {"Vzz_1e21_V_per_m2": 1.7, "asymmetry": 0.0, "isotope": "63Cu", "quadrupole_coupling_size_MHz": 9.06, "highest_NQR_line_MHz": 4.53}}}, "structure": {"origin_choice": 2, "cell": {"a": 4.167, "c": 13.375}, "sites": [["La", "2c", 0.25, 0.25, 0.1794], ["La", "2c", 0.25, 0.25, 0.6108], ["Ir", "2c", 0.25, 0.25, 0.385], ["Pd", "2c", 0.25, 0.25, 0.881], ["Cu", "2a", 0.75, 0.25, 0]], "relaxed_in": "r²SCAN", "starting_structure": "a calculated one from the Alexandria database"}, "ground_state": {"method": "r²SCAN", "program": "our DFT code", "energy_above_hull_meV_per_atom": 88, "magnetic_order": "none"}, "notes_on_the_results": {"notes": ["By Löwdin's projections in our DFT code, Ir's d orbitals hold 8.22 electrons, and dxy + dx²−y² − (dxz + dyz)/2 − dz² is +0.06, with z along the axis of Vzz. These counts move charge from anions to cations, so they compare only between sites with like neighbours, and to about 0.03 electron. A positive imbalance makes Vzz more positive, but uneven p orbitals, which aren't counted, often outweigh it.", "The gradient at Pd is what is left of large parts that cancel. In our repeats of gradients over 0.3 × 10²¹ V/m² that passed our other checks, our DFT code's and VASP's sizes differed by over a quarter at 3 of 36 sites of Pd.", "The gradient at Ir is less sure than the known error says.", "At La1, La2, Pd and Cu, a coarser mesh of k-points may change the gradient by up to a quarter, or by 0.04 × 10²¹ V/m² where it is small."]}, "run_times": {"this_property": ["Our DFT code, r²SCAN single point with electric field gradients (10 atoms, 1,734 k-points): 75 s on 4 vCPUs (Intel Xeon).", "Our DFT code, r²SCAN single point with electric field gradients on a coarser k-mesh as a check (10 atoms, 864 k-points): 1.9 min on 4 vCPUs (Intel Xeon).", "Our DFT code, r²SCAN single point (10 atoms, 392 k-points): 44 s on 4 vCPUs (Intel Xeon).", "Together these used 15 vCPU-minutes."]}}